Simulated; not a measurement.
{"formula": "Rh2Zn", "space_group": "C2/m", "property": "Bader charges", "method": {"name": "r²SCAN, with Bader's analysis of the density", "program": "our DFT code", "known_error": "In our tests on over 100 crystals, our DFT code's and VASP's mean charges of an element differed by 0.01 e in the median, and by about 0.3 e at most, in perchlorates, where our DFT code's match a calculation with all the electrons."}, "notes": ["Sites are numbered by element in the order of the structure's list, and are given only where an element's atoms differ by 0.05 e or more.", "A Bader charge is not an oxidation state: in a salt it's usually smaller, and in an alloy it also counts how the atoms share the space.", "Our own script averages the atoms' charges, and gives any maximum of the density on a bond between two like atoms of a non-metal or metalloid to those atoms.", "Electrons between the atoms, as in an electride, count as an atom's unless the density has a maximum there."], "values": {"mean_charges_e": {"Rh": -0.22, "Zn": 0.45}, "charges_of_unlike_sites_e": {"Rh1": -0.19, "Rh2": -0.25}, "mean_basin_volumes_Å3": {"Rh": 15.0, "Zn": 10.8}}, "structure": {"cell": {"a": 9.724, "b": 2.728, "c": 6.399, "beta": 105.76}, "sites": [["Rh", "4i", 0.1392, 0, 0.0195], ["Rh", "4i", 0.1938, 0, 0.635], ["Zn", "4i", 0.4712, 0, 0.6961]], "relaxed_in": "r²SCAN", "starting_structure": "a calculated one from the Alexandria database"}, "ground_state": {"method": "r²SCAN", "program": "our DFT code", "energy_above_hull_meV_per_atom": 75, "magnetic_order": "none"}, "run_times": {"this_property": ["Our DFT code, r²SCAN single point with Bader charges (6 atoms, 1,152 k-points): 49 s on 4 vCPUs (Intel Xeon)."]}}